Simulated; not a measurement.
{"formula": "PtGeSeS2", "space_group": "C2/m", "property": "phonon spectrum", "method": {"name": "harmonic phonons by finite displacements in r²SCAN+rVV10", "program": "The DFT code for the forces and phonopy 4.13 for the interpolation, with our own scripts for the force constants and sums", "known_error": "In our tests of r²SCAN on insulators without moments, the highest optical frequency at Γ, without any longitudinal shift, was typically 1.3% from the measured one (91 crystals) and the entropy at 298 K 1.2% (62), with nine in ten within about 6 and 4%, but one soft polar mode was 30% too low."}, "notes": ["The force constants are from frozen waves at 6 distinct wavevectors, on a superlattice that is at least 7 Å across.", "The LO–TO splitting is from Born charges and ε∞ found by perturbation theory with r²SCAN.", "The optical frequencies at Γ are without the shift of the longitudinal modes.", "The sums over the modes are given whether or not the crystal survives to each temperature, and leave out anharmonicity and thermal expansion.", "An instability between the calculated wavevectors could be missed, as could a weak one to a uniform strain.", "The Debye temperature is that of a Debye spectrum with the same mean frequency, and can lie far from the usual one, which rests on the sound waves.", "The dispersion's lines are in the reciprocal axes of the conventional cell, and run from Γ up to the wave that doubles the primitive cell. A point with * is interpolated, which is least sure for the lowest branches, and can make a real mode imaginary. At ζ = 0 the longitudinal modes have their shift for that direction. On a superlattice under 10 Å across, a low mode with * can be off by half or more, as one was in our test of HfVGe.", "Wavevectors q are in the reciprocal axes of the conventional cell.", "The values leave out spin–orbit coupling.", "The remaining notes are on the crystal's structure and ground state.", "The gap in r²SCAN+rVV10 is typically 20 to 30% too narrow, by our tests."], "caution": "Some of these results are doubtful; see the notes after them.", "values": {"has_imaginary_modes": false, "highest_frequency_cm-1": 417, "optical_frequencies_at_gamma_cm-1": [39, 42, 45, 55, 87, 90, 102, 121, 129, 136, 143, 217, 218, 220, 220, 237, 256, 297, 305, 329, 330, 353, 354, 383, 388, 408, 412], "highest_longitudinal_frequency_at_gamma_cm-1": 415, "frequencies_at_zone_boundary_cm-1": {"q = (1, 0, 0)": [18, 22, 34, 43, 43, 50, 60, 83, 94, 106, 118, 128, 138, 141, 216, 218, 220, 220, 234, 252, 298, 308, 329, 329, 350, 357, 382, 394, 405, 413], "q = (0, 0, 1/2)": [20, 21, 24, 31, 42, 46, 58, 84, 91, 109, 122, 122, 128, 145, 218, 219, 219, 221, 238, 256, 298, 304, 330, 331, 350, 355, 384, 392, 410, 417], "q = (1, 0, 1/2)": [20, 23, 35, 42, 44, 51, 62, 88, 89, 105, 119, 125, 131, 147, 217, 218, 220, 220, 232, 252, 299, 307, 330, 330, 351, 354, 382, 389, 410, 415], "q = (1/2, 1/2, 0)": [61, 78, 79, 94, 98, 101, 117, 130, 132, 143, 152, 153, 182, 183, 205, 212, 236, 238, 239, 251, 281, 284, 353, 354, 360, 362, 368, 371, 388, 396], "q = (1/2, 1/2, 1/2)": [64, 78, 79, 88, 97, 103, 129, 130, 133, 135, 151, 154, 182, 182, 204, 213, 236, 238, 238, 252, 282, 286, 353, 356, 360, 362, 368, 370, 389, 395]}, "dispersion_cm-1": {"(ζ, 0, 0)": {"ζ = 0": [0, 0, 0, 39, 42, 45, 55, 87, 90, 103, 122, 129, 139, 143, 217, 219, 220, 220, 238, 256, 297, 308, 329, 330, 353, 354, 383, 391, 408, 412], "ζ = 1/2*": [13, 14, 28, 37, 44, 50, 55, 85, 92, 104, 120, 128, 139, 141, 216, 218, 220, 220, 236, 254, 297, 308, 329, 330, 351, 356, 383, 393, 407, 412], "ζ = 1": [18, 22, 34, 43, 43, 50, 60, 83, 94, 106, 118, 128, 138, 141, 216, 218, 220, 220, 234, 252, 298, 308, 329, 329, 350, 357, 382, 394, 405, 413]}, "(0, ζ, 0)": {"ζ = 0": [0, 0, 0, 39, 42, 45, 55, 87, 90, 102, 121, 129, 136, 143, 217, 219, 220, 220, 237, 256, 297, 305, 330, 336, 354, 373, 383, 388, 407, 412], "ζ = 1/2*": [62, 78, 79, 94, 98, 100, 117, 130, 132, 143, 151, 153, 182, 183, 205, 212, 236, 238, 238, 251, 281, 285, 353, 354, 360, 362, 368, 371, 388, 396], "ζ = 1": [18, 22, 34, 43, 43, 50, 60, 83, 94, 106, 118, 128, 138, 141, 216, 218, 220, 220, 234, 252, 298, 308, 329, 329, 350, 357, 382, 394, 405, 413]}, "(0, 0, ζ)": {"ζ = 0": [0, 0, 0, 39, 42, 45, 55, 87, 90, 103, 122, 129, 137, 143, 217, 219, 220, 220, 238, 256, 297, 306, 329, 330, 353, 354, 383, 393, 412, 414], "ζ = 1/4*": [10, 14, 21, 34, 42, 46, 57, 85, 91, 106, 119, 128, 132, 144, 217, 219, 219, 221, 238, 256, 297, 305, 329, 331, 351, 355, 384, 392, 411, 416], "ζ = 1/2": [20, 21, 24, 31, 42, 46, 58, 84, 91, 109, 122, 122, 128, 145, 218, 219, 219, 221, 238, 256, 298, 304, 330, 331, 350, 355, 384, 392, 410, 417]}}, "density_of_states": {"bin_width_cm-1": 25, "percent_of_modes": [1, 4, 7, 10, 10, 9, 3, 2, 9, 10, 2, 6, 1, 4, 12, 8, 3]}, "mean_frequency_cm-1": 212, "mean_frequency_by_element_cm-1": {"Pt": 122, "Ge": 204, "Se": 184, "S": 275}, "debye_temperature_of_the_mean_frequency_K": 406, "widest_gap_cm-1": 25, "branch_groups": [{"branches": 14, "range_cm-1": [0, 184], "kinetic_energy_percent": {"Pt": 34, "S": 26, "Ge": 26, "Se": 14}}, {"branches": 6, "range_cm-1": [204, 256], "kinetic_energy_percent": {"Se": 64, "Pt": 15, "S": 13}}, {"branches": 2, "range_cm-1": [281, 308], "kinetic_energy_percent": {"S": 68, "Ge": 18}}, {"branches": 8, "range_cm-1": [329, 417], "kinetic_energy_percent": {"S": 78, "Ge": 19}}], "zero_point_energy_meV_per_atom": 39.4, "vibrational_free_energy_meV_per_atom": {"50 K": 39, "100 K": 35, "200 K": 18, "298 K": -9, "600 K": -134, "1000 K": -357}, "vibrational_entropy_J_per_K_mol_atoms": {"50 K": 3.9, "100 K": 10.5, "200 K": 22.2, "298 K": 30.7, "600 K": 47.1, "1000 K": 59.7}, "isochoric_heat_capacity_J_per_K_mol_atoms": {"50 K": 6.4, "100 K": 13.2, "200 K": 20.0, "298 K": 22.4, "600 K": 24.3, "1000 K": 24.7}, "isochoric_specific_heat_at_298_K_J_per_g_K": 0.273, "mean_on_site_force_constant_N_per_m": {"Pt": 238, "Ge": 239, "Se": 182, "S": 167}, "rms_displacement_along_one_axis_at_298_K_Å": {"Pt": 0.1, "Ge": 0.108, "Se": 0.106, "S": 0.115}, "rms_displacement_along_one_axis_at_0_K_Å": {"Pt": 0.033, "Ge": 0.042, "Se": 0.041, "S": 0.052}, "rms_displacement_by_axis_at_298_K_Å": {"Pt": {"a": 0.126, "b": 0.077, "c": 0.093}, "Ge": {"a": 0.136, "b": 0.085, "c": 0.102}, "Se": {"a": 0.136, "b": 0.085, "c": 0.095}, "S": {"a": 0.15, "b": 0.086, "c": 0.106}}}, "structure": {"cell": {"a": 14.471, "b": 3.525, "c": 9.417, "beta": 109.75}, "sites": [["Pt", "4i", 0.1224, 0, 0.4894], ["Ge", "4i", 0.4201, 0, 0.1913], ["Se", "4i", 0.4051, 0, 0.6986], ["S", "4i", 0.1271, 0, 0.9644], ["S", "4i", 0.3278, 0, 0.3407]], "relaxed_in": "r²SCAN+rVV10", "starting_structure": "a calculated one from the Open Quantum Materials Database"}, "ground_state": {"method": "r²SCAN+rVV10", "program": "dft", "energy_above_hull_meV_per_atom": 78, "magnetic_order": "none"}, "notes_on_the_results": {"notes": ["The zone's boundary is listed only where a wave doubles the cell. The softest mode there has 50% of its kinetic energy on Pt, 19% on Se, 16% on Ge and 15% on S, and moves the atoms mostly along b.", "The displacements are rough, since they rest on long waves that slide layers, chains or molecules past one another."]}, "run_times": {"this_property": ["r²SCAN+rVV10 single point (10 atoms, 160 k-points): 33 s on 4 vCPUs (AMD EPYC).", "r²SCAN+rVV10 single point, 82 runs: from 9 s (10 atoms, 160 k-points) to 34 s (20 atoms, 80 k-points) on 16 vCPUs, summing to 30 min.", "r²SCAN DFPT permittivity and Born charges with their ground state (10 atoms, 108 k-points, further k-points of its own for the field's response): 38 s on 16 vCPUs (AMD EPYC).", "phonopy, phonon spectrum and thermal properties from given force constants (10 atoms): 3 s on 4 vCPUs (Intel Xeon).", "phonopy, phonon density of states from given force constants (10 atoms): 2 s on 4 vCPUs (Intel Xeon).", "phonopy, phonon dispersion from given force constants (10 atoms): 2 s on 4 vCPUs (Intel Xeon).", "Together these used 8.1 vCPU-hours."]}}